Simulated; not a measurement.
{"capacitor": "A film of wurtzite Zn₀.₆₇Mg₀.₃₃O (0001), 8 cation planes thick, at the polar bulk's lattice, between Ru-ended RuAl(001) electrodes", "model": "It's a periodic stack at 0 K, which starts as one domain with abrupt, coherent interfaces, though the search may move their outermost anions. One slab of the electrode joins the film's top to the next image's bottom, which shorts the capacitor. The cell's area is 81.7 Å², each plane has 9 of the film's cations, and the electrodes are strained onto it. The alloy is one ordered arrangement, with the same composition in every layer, and its rarer cations in zigzag chains of neighbours across the film, so its gap can differ from a random alloy's. Unless a change is named, the film starts stoichiometric, in whole bilayers. Polarisation is counted from the flat, layered form's, so it points to the metal-polar face.", "method": "Plane-wave PAW DFT in VASP 6.6.1 at 520 eV, with 3 irreducible k-points, Gaussian smearing of 0.15 eV and no spin. For each face the learned potential PET-MAD proposed structures, from a basin-hopping search of the registry and the outermost atoms' places, at one orientation of the electrode. Where it found several low ones, they were ranked by three DFT steps each, in a film of 6 cation planes whose middle was held as in the bulk. The whole stack's atoms and its third cell vector were then relaxed in r²SCAN+rVV10, with PET-MAD proposing the steps. Every other method is a single point on that structure. A barrier is the distance from the Fermi level to the film's band edge, extrapolated to its outermost cations along the straight line of the electrostatic potential at its middle's atoms, whose slope is the field. In a polar (001) fluorite that line is fitted with a tail from each face, which falls to 31% a plane, so its field is the one that the middle would have without the faces' distortions. r²SCAN+rVV10's edges are those of a crystal that repeats the film's middle, on a Γ-centred mesh and without spin–orbit coupling. Each other method's edges are those, moved by its difference from r²SCAN+rVV10 in the bulk. r²SCAN+rVV10, PBEsol, LDA and RPBE, whose gaps are too small, are each self-consistent in the whole stack. The values with HSE06's edges keep r²SCAN+rVV10's potential and Fermi level in the stack. The polarisation is the Berry phase of the crystal that repeats the middle, and the displacement field adds the electrons' response to the film's field, by PBEsol's optical permittivity. A layer's offset is null where it lacks a fifth or more of the bulk's anions. A contact is a pair within 1.2 times the sum of its covalent radii, and isn't a bond where anions lie between two metals.", "known_errors": "These ideal interfaces miss our marks against measured ones, which are rough, oxidised and full of defects. Our 52 barriers with HSE06's edges are a mean of 0.6 eV (28%) off, counting three that we couldn't calculate as wholly wrong, and their changes between electrodes 0.47 eV (94%), with 71% of signs right. In GaN the Fermi level always came out too near the valence band, by up to 1.2 eV. In our own tests, HSE06 in the whole stack differed from its edges alone by a mean of 0.15 eV, and by up to 0.7 (25%). An electrode twice as thick moved two stacks' barriers by up to 0.07 eV (3%), and Quantum ESPRESSO matched VASP's PBEsol barriers to a mean of 0.01 eV (under 1%). The barriers' changes on switching also miss our mark. Eight are a mean of 0.7 eV (130%) from measured ones, which is worse than guessing no change. SrRuO₃'s screening length on BaTiO₃ is 2.1 and 3.4 times two measured ones. An electrode twice as thick moved two stacks' changes by 0.05 eV (14 and 10%). Faces of nearly the same energy can have very different barriers, and the search can miss a lower one. Between HfO₂, Hf₀.₅Zr₀.₅O₂ and ZrO₂ on one electrode, beyond the usual shift between those films, 30% of the barriers differed by over 0.25 eV (14% of their mean), and the worst by 2.5 eV, which can reverse the change on switching. So such a difference may come from the face that was found, and not from the film or electrode.", "numerical_checks": "The relaxation took 23 DFT points, and left a largest force of 0.029 eV/Å. A single point with spin ended with moments of up to 0.96 µB, on Ru, and an energy 0.201 eV a cell lower. A finer k-mesh moves PBEsol's barriers by up to 0.007 eV (0.4% of its gap), and the voltage across the film from 0.403 to 0.413 V (by 3%). Spin moves r²SCAN+rVV10's barriers by up to 0.071 eV (3.3% of its gap), and the voltage across the film from 0.336 to 0.408 V (by 21%).", "doubts": ["The electrode is strained by up to 5.9%.", "Some of these results are doubtful; see the notes after them."], "the_film's_bulk": {"lattice": "stress-free", "atoms_in_its_cell": 12, "that_cell's_r²SCAN+rVV10_edges_A": [5.607, 5.609, 5.167], "angles_deg": [90.0, 90.0, 120.0], "gaps_eV": {"r²SCAN+rVV10": 2.15, "PBEsol": 1.62, "LDA": 1.66, "RPBE": 1.83, "HSE06": 3.45}, "the_polar_phase's_r²SCAN+rVV10_polarisation_across_the_film_uC_per_cm2": 82.8, "its_PBEsol_optical_permittivity": 4.1}, "the_electrodes": {"crystal": "CsCl-type RuAl", "face": "Ru-ended RuAl(001)", "r²SCAN+rVV10_bulk_a_b_c_A": [2.981, 2.981, 2.981], "principal_strains_to_fit_the_film_percent": [-2.2, -5.9], "atomic_planes": 7, "atoms_in_its_first_plane": {"Ru": 10}}, "on_switching": {"about": "The downward state is the upward one inverted. Each polarity has its own lowest interfaces, so these include any change in their bonding or registry, which a real electrode may not follow. The effective screening length is ε₀ times the barrier's change over the displacement field's, and is negative where that bonding outweighs the imperfect screening.", "either_electrode": {"electron_barrier_with_the_polarisation_pointing_away_less_towards_it_eV": {"r²SCAN+rVV10": -0.34, "PBEsol": -0.4, "LDA": -0.41, "RPBE": -0.37, "the_methods_agree_in_sign": "yes", "PBEsol_on_a_finer_k-mesh": -0.41, "r²SCAN+rVV10_with_spin": -0.41}, "r²SCAN+rVV10_effective_screening_length_A": -0.018}}, "polarised_upwards": {"outcome": "It stays polar, with 101% of the bulk's polarisation across its middle.", "between_the_outermost_cation_planes_A": 18.19, "barriers_at_the_bottom_and_top_eV": {"HSE06's edges on r²SCAN+rVV10's line-up": {"for_electrons": [0.54, 0.88], "for_holes": [2.91, 2.57]}, "r²SCAN+rVV10": {"for_electrons": [0.15, 0.49], "for_holes": [1.99, 1.65]}, "PBEsol": {"for_electrons": [-0.18, 0.22], "for_holes": [1.8, 1.39]}, "LDA": {"for_electrons": [-0.17, 0.24], "for_holes": [1.82, 1.42]}, "RPBE": {"for_electrons": [0.0, 0.37], "for_holes": [1.83, 1.46]}, "PBEsol_on_a_finer_k-mesh": {"for_electrons": [-0.19, 0.22], "for_holes": [1.8, 1.39]}, "r²SCAN+rVV10_with_spin": {"for_electrons": [0.08, 0.49], "for_holes": [2.06, 1.65]}}, "upward_field_in_the_film_MV_per_cm": {"r²SCAN+rVV10": 1.8, "PBEsol": 2.2, "LDA": 2.2, "RPBE": 2.0}, "r²SCAN+rVV10_in_the_middle": {"upward_polarisation_of_its_structure_at_no_field_uC_per_cm2": 83.7, "upward_displacement_field_uC_per_cm2": 84.4, "strain_across_the_film_percent": 0.2}, "r²SCAN+rVV10_cation_planes_from_the_bottom": {"height_A": [0.0, 2.59, 5.18, 7.76, 10.35, 12.94, 15.53, 18.19], "cations'_offset_above_their_layer's_anions_A": [0.56, 0.61, 0.61, 0.62, 0.61, 0.61, 0.61, 0.69], "that_offset_in_the_bulk_A": [0.61, 0.61, 0.61, 0.61, 0.61, 0.61, 0.61, 0.61], "states_at_the_Fermi_level_per_eV_and_cation": [0.031, 0.0012, 0.00012, 4.4e-05, 0.00022, 0.0017, 0.013, 0.059], "cations'_mean_Bader_charge_e": [1.41, 1.41, 1.41, 1.41, 1.41, 1.41, 1.41, 1.21]}, "r²SCAN+rVV10_interfaces": {"bottom": {"outermost_cations_to_the_electrode's_first_plane_A": 2.61, "that_plane's_buckling_A": 0.38, "outermost_non-metals'_heights_beyond_those_cations_A": {"O": [0.51, 0.52, 0.53, 0.53, 0.54, 0.57, 0.57, 0.63, 0.65]}, "contacts_from_the_film_to_the_electrode": [{"pair": "O–Ru", "per_nm2": 11.0, "shortest_and_mean_A": [2.07, 2.12]}, {"pair": "Zn–Ru", "per_nm2": 11.0, "shortest_and_mean_A": [2.82, 3.04]}, {"pair": "Mg–Ru", "per_nm2": 8.6, "shortest_and_mean_A": [2.88, 3.12]}], "Bader_charge_of_the_electrode's_nearer_half_e_per_nm2": 2.75, "outermost_non-metals'_mean_Bader_charges_e": {"O": -1.3}, "search": "PET-MAD relaxed 192 structures, and DFT tried 4. In J/m² over the chosen one they had 0.00, 0.18, 0.15, 0.14 in r²SCAN+rVV10, roughly, and 0.00, 0.25, 0.26, 0.26 on PET-MAD."}, "top": {"outermost_cations_to_the_electrode's_first_plane_A": 2.18, "that_plane's_buckling_A": 0.14, "outermost_non-metals'_heights_beyond_those_cations_A": {"O": [-0.76, -0.75, -0.75, -0.7, -0.7, -0.66, -0.66, -0.62, -0.59]}, "contacts_from_the_film_to_the_electrode": [{"pair": "Zn–Ru", "per_nm2": 22.0, "shortest_and_mean_A": [2.61, 2.78]}, {"pair": "Mg–Ru", "per_nm2": 12.2, "shortest_and_mean_A": [2.82, 3.05]}], "Bader_charge_of_the_electrode's_nearer_half_e_per_nm2": -2.03, "outermost_non-metals'_mean_Bader_charges_e": {"O": -1.38}, "search": "PET-MAD relaxed 192 structures, and DFT tried 4. In J/m² over the chosen one they had 0.00, 0.12, 0.20, 0.17 in r²SCAN+rVV10, roughly, and 0.00, 0.10, 0.23, 0.26 on PET-MAD."}}, "r²SCAN+rVV10_structure": {"formula": "Mg24O72Zn48Ru40Al30", "cell_A": [[5.607, 0.0, 0.0], [-2.804, 14.574, 0.0], [1.379, 4.106, 32.253]], "only_these_atoms_are_printed": "those from 0.7 Å inside the outermost cations' planes to 3.7 Å outside", "atoms_x_y_z_A": "Ru 4.56 3.07 -2.88; Ru 1.82 3.06 -2.70; Ru 1.80 9.10 -2.60; Ru -1.00 8.92 -2.60; Ru 1.81 5.99 -2.59; Ru -0.99 11.63 -2.59; Ru 1.80 11.79 -2.57; Ru 1.83 0.23 -2.57; Ru 4.58 0.55 -2.54; Ru -0.99 5.60 -2.49; O 1.88 12.72 -0.65; O -0.92 8.07 -0.63; O 1.87 3.09 -0.57; O 4.67 1.37 -0.57; O 1.88 6.31 -0.54; O -0.94 14.44 -0.53; O 4.67 4.79 -0.53; O -0.92 11.24 -0.52; O 1.87 9.50 -0.51; Zn -0.02 3.07 -0.10; Zn 2.81 1.49 0.00; Zn 0.02 6.45 0.00; Zn 2.86 7.90 0.00; Zn 0.05 12.84 0.00; Mg 2.80 4.69 0.01; Zn 2.83 11.12 0.01; Mg 2.81 14.33 0.02; Mg 0.03 9.64 0.06; O 2.80 1.44 17.49; O -0.01 12.81 17.49; O 0.02 9.64 17.52; O 2.82 4.61 17.53; O 0.04 6.39 17.56; O 2.83 7.84 17.60; Mg -0.89 4.72 18.06; Mg 1.90 9.51 18.08; Mg -0.97 14.42 18.14; Zn 4.68 1.44 18.15; Zn 1.87 12.78 18.15; Zn -1.00 11.26 18.26; Zn 1.81 3.00 18.27; Zn -0.90 8.08 18.27; Zn 1.88 6.15 18.32; Ru 3.16 7.35 20.31; Ru 0.33 6.97 20.33; Ru 0.27 12.84 20.34; Ru 3.09 1.53 20.34; Ru -2.35 12.73 20.36; Ru 0.44 1.66 20.36; Ru 3.07 4.20 20.38; Ru 0.28 10.19 20.39; Ru 3.26 10.23 20.44; Ru 0.50 4.18 20.45; Al 1.77 14.47 21.64; Al -1.04 14.48 21.78; Al 1.72 8.63 21.83; Al -1.09 5.72 21.86"}}, "notes_on_the_results": {"doubts": ["In this stack, in r²SCAN+rVV10 a band edge at a face is within 0.3 eV of the Fermi level or past it, so carriers may spill into the film and screen it more than they would with the true gap."]}, "run_times": ["r²SCAN+rVV10 relaxation of the film's bulk crystal in VASP (12 atoms): 1,563 s on 32 vCPUs (AMD EPYC).", "r²SCAN+rVV10, PBEsol, LDA, RPBE, TASK band edges of the film's bulk crystal in VASP (12 atoms): 233 s on 32 vCPUs (AMD EPYC).", "HSE06 band edges of the film's bulk crystal in VASP (12 atoms): 1,247 s on 32 vCPUs (AMD EPYC).", "r²SCAN+rVV10 Berry phases and PBEsol optical permittivity of the film's bulk crystal in VASP (12 atoms): 594 s on 32 vCPUs (AMD EPYC).", "r²SCAN+rVV10 relaxation of an electrode's bulk crystal in VASP (2 atoms): 301 s on 16 vCPUs (AMD EPYC).", "search for an interface's structure with the learned potential PET-MAD, 2 runs (142 atoms): 606 to 617 s each on 32 vCPUs (AMD EPYC, Intel Xeon).", "first relaxation of a capacitor with the learned potential PET-MAD, 8 runs (178 to 214 atoms): 11 to 27 s each on 8 vCPUs (AMD EPYC, Intel Xeon).", "r²SCAN+rVV10 relaxation of a capacitor in VASP, with steps from PET-MAD, 11 runs (178 to 214 atoms): 5,008 to 19,607 s each on 32 vCPUs (AMD EPYC, Intel Xeon).", "r²SCAN+rVV10 single point of a capacitor in VASP, with Bader charges by critic2 (214 atoms): 5,486 s on 32 vCPUs (Intel Xeon).", "PBEsol, LDA, RPBE single points of a capacitor in VASP (214 atoms): 5,887 s on 32 vCPUs (AMD EPYC).", "PBEsol single point of a capacitor in VASP (214 atoms): 3,281 s on 32 vCPUs (Intel Xeon).", "r²SCAN+rVV10 single point of a capacitor with spin in VASP (214 atoms): 8,926 s on 32 vCPUs (AMD EPYC).", "r²SCAN+rVV10 band edges and Berry phase of a crystal that repeats the film's middle in VASP (12 atoms): 70 s on 32 vCPUs (Intel Xeon)."]}